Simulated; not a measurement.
{"formula": "KMgP3O9", "space_group": "P-6c2", "property": "point defect", "of": {"defect": "K vacancy"}, "method": {"name": "r²SCAN supercell at one k-point, searched from several starting structures in PBEsol, corrected for its size, and set against HSE06's band edges", "program": "VASP 6.6.1, with our DFT code for the band edges and the permittivity, and pydefect 0.10.1 for the correction", "known_error": "This sort of defect wasn't checked systematically, but donors' levels deeper than 0.1 eV were 0.4 eV from measured ones on average, and anion vacancies' 0.6 eV, and localised holes were up to 0.8 eV too deep; formation energies were 0.5 eV off for Schottky and Frenkel pairs, nearly all in halides, and a like calculation of neutral oxygen vacancies was 0.8 eV off."}, "notes": ["Charges from +1 to −1 were calculated, in a supercell of 84 atoms whose images lie 9.8 Å apart. There, at one mean-value k-point, away from Γ, VASP relaxed six defect structures with PBEsol, and then, with r²SCAN, the best at each charge that the defect held. A relaxation stops, often at its first step in the second functional, once it is predicted to gain under 4 meV more in the first or 8 meV in the second, and that gain is counted. One that runs out of steps may have up to 50 meV left. The size correction (after Kumagai and Oba) uses a static permittivity of 4.9 to 5.3 by axis.", "The remaining notes are on the crystal's structure and ground state.", "A real form can lie above another if it is made at high pressure or temperature. DFT can also misrank two forms, as r²SCAN puts rutile above anatase, and hcp Co above bcc.", "The gap in r²SCAN is typically 20 to 30% too narrow, by our tests."], "caution": "Some of these results are doubtful; see the notes after them.", "values": {"host_band_gap_eV": 7.01, "stable_charges": [0, -1], "further_charges_may_be_stable": true, "transition_levels": [{"charges": "0/-1", "above_valence_band_eV": 1.63, "below_conduction_band_eV": 5.38, "kind": "hole localised at the defect"}], "formation_energy_with_fermi_level_at_valence_band_top_eV": {"0": 1.36, "-1": 3.0}, "formation_energy_with_fermi_level_in_mid_gap_eV": -0.51, "growth_for_these_energies": {"favours_the_defect": "most", "chemical_potentials_from_elements_at_0_K_eV": {"K": -4.29}, "in_equilibrium_with": ["O₂ gas at 1000 K and 1 bar", "solid MgP₂O₆", "solid MgP₄O₁₁ from the Materials Project"]}, "opposite_growth": {"chemical_potentials_from_elements_at_0_K_eV": {"K": -2.43}, "in_equilibrium_with": ["elemental P", "solid KPO₃ from the Materials Project", "solid KMg₆(P₃O₁₀)(P₂O₇)₂ from the Materials Project"], "adds_to_formation_energy_eV": 1.87}, "unpaired_electrons": {"0": 1, "-1": 0}, "capture_of_a_carrier": {"charge_before": 0, "captures": "electron", "zero_phonon_line_eV": 5.38, "relaxation_energy_eV": 1.45, "mean_phonon_energy_meV": 91, "huang_rhys_factor": 15.9, "classical_barrier_to_nonradiative_capture_eV": 2.66, "emission_peak_if_radiative_eV": 3.93, "emission_width_at_300_K_eV": 0.88}}, "structure": {"cell": {"a": 6.623, "c": 9.822}, "sites": [["K", "2a", 0, 0, 0], ["Mg", "2c", "1/3", "2/3", 0], ["P", "6k", 0.4416, 0.049, 0.25], ["O", "6k", 0.4275, 0.2839, 0.25], ["O", "12l", 0.0741, 0.4115, 0.12]], "relaxed_in": "r²SCAN", "starting_structure": "a measured one from the Crystallography Open Database"}, "ground_state": {"method": "r²SCAN", "program": "our DFT code", "energy_above_hull_meV_per_atom": 6, "magnetic_order": "none"}, "notes_on_the_results": {"notes": ["Aligned by the mean electrostatic potential, HSE06's valence-band top lies 0.86 eV below r²SCAN's, and its conduction-band bottom 0.36 eV above r²SCAN's, whose gap is 5.80 eV with the supercell's settings. Unless it is said below, a deep level stays put while those edges move, so its depth changes by that edge's shift.", "At the level (0/−1) the hole is localised on a pair of O that were 2.55 Å apart. Its energy is taken from the orbital that it empties, in the distorted cell with that orbital filled, since r²SCAN would spread it out, and moves with the valence-band top from r²SCAN to HSE06. It isn't known whether the defect can turn positive, since no starting structure put a second hole into the first one's distortion.", "At a charge of −1, its 6 nearest O (at first 2.78 Å away) move about 0.1 Å outwards. At a charge of 0 the defect has the localised hole. It is shared by two O, which close from 2.55 to 2.37 Å and hold 64% and 28% of its orbital.", "At a charge of 0 the defect can capture an electron from the conduction-band bottom, which frees 5.38 eV. The atoms then move, by 2.0 amu^½ Å in mass-weighted distance, and give 1.45 eV to phonons, so the emission peaks at 3.93 eV. Of that relaxation, 0.44 eV is the correction for the cell's size, mostly for the ions' polarisation beyond it. The motion and its forces are only those within the cell. By the forces that set off that motion, the phonons' mean energy is 91 meV, and so the Huang–Rhys factor is 16. That makes the band 0.86 eV wide at half its height in the cold, and 0.88 eV at 300 K. The two states' parabolas cross 2.7 eV up, which is the classical barrier to capture without light. Any error in HSE06's gap passes into these energies. Stiff modes rule the phonons' mean energy, so the Huang–Rhys factor is a lower bound. The electron is taken from its band's edge, though by this method it first traps itself in this crystal, by 1.30 eV, which would lower the zero-phonon line by as much. In our tests in GaN, this method's emission peaks were 0.15 to 0.9 eV too low.", "By this method a hole also traps itself in the perfect crystal, by 0.82 eV, so no more than the rest of its depth binds it to the defect.", "O₂ is taken as no richer than at 1000 K and 1 bar, and all else is at 0 K. With the Fermi level less than 4.02 eV below the conduction-band bottom its energy is below zero, so it would form until it had pushed the Fermi level back.", "HSE06 often makes so wide a gap too narrow, by a few tenths of an eV or, in the widest, by over 2 eV, so levels may lie further from one edge or both than is given, and one just inside the true gap may be missed. The edges' error also passes into the formation energies of charged states, and of those with a shallow or localised carrier.", "The remaining notes are on the crystal's structure and ground state.", "The crystal lies 6 meV per atom above another structure of this formula, one from our own calculations in space group R3."]}, "run_times": {"this_property": ["Our DFT code, r²SCAN single point (28 atoms, 48 k-points): 18 s on 4 vCPUs (AMD EPYC).", "Our DFT code, HSE06 single point with band energies (28 atoms, 18 k-points, bands at 1 k-point): 48 s on 16 vCPUs (AMD EPYC).", "Our DFT code, r²SCAN single point with band energies (28 atoms, 75 k-points, bands at 4 k-points): 18 s on 4 vCPUs (AMD EPYC).", "Our DFT code, r²SCAN DFPT Γ-point phonons, permittivity and Born charges with their ground state (28 atoms, 48 k-points, further k-points of its own for the field's response): 70 s on 16 vCPUs (AMD EPYC).", "pydefect, finite-size charge corrections, 9 runs: 2 to 3 s each on 4 vCPUs, summing to 20 s.", "Its runs, timed or not, include those on the perfect crystal, and any on an element, but not those behind its hull of competing phases."]}}